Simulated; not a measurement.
{"formula": "Y2ZrZn3", "space_group": "P-3m1", "property": "a calculation that gave no result", "of": {"calculation": "magnetocrystalline anisotropy", "settings": {"functional": "r2SCAN", "self-consistent": false}}, "method": {"name": "magnetocrystalline anisotropy, for the crystal as relaxed in r²SCAN", "program": "dft"}, "notes": ["The remaining notes are on the crystal's structure and ground state.", "r²SCAN can give a metal moments that are too large, or that the real one lacks, and can choose the wrong order."], "caution": "The crystal's structure or ground state is in some doubt; see the notes after the results.", "structure": {"cell": {"a": 4.923, "c": 6.046}, "sites": [["Y", "2d", "1/3", "2/3", 0.3221], ["Zr", "1a", 0, 0, 0], ["Zn", "1b", 0, 0, 0.5], ["Zn", "2d", "1/3", "2/3", 0.8338]], "relaxed_in": "r²SCAN", "starting_structure": "a calculated one from the Alexandria database"}, "ground_state": {"method": "r²SCAN", "program": "dft", "energy_above_hull_meV_per_atom": 49, "magnetic_order": "antiferromagnetic"}, "notes_on_the_results": {"notes": ["The anisotropy is not settled, since the spins' response to spin–orbit coupling could not be solved.", "The remaining notes are on the crystal's structure and ground state.", "In its magnetic order, a distortion strains the crystal by up to 0.3% and shifts atoms by up to 0.01 Å, which is averaged out in the structure that is given."]}, "run_times": {"this_calculation": ["r²SCAN single point with force-theorem magnetic anisotropy, stopped by an error (12 atoms, 144 k-points, spin-polarised): 88 s on 16 vCPUs (AMD EPYC)."]}}